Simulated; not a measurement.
{"formula": "BiMnSbO6", "space_group": "P4_2nm", "property": "altermagnetism and spin splitting", "method": {"name": "r²SCAN+U (U = 1.7 eV on Mn)", "program": "dft", "known_error": "Its classing of a given order agreed with a second analysis for all 137 antiferromagnets in our tests, so it is as sure as the calculated order and structure."}, "notes": ["These values belong to the calculated collinear order, which may well not be the real one, and another order would have others.", "The values leave out spin–orbit coupling.", "The remaining notes are on the crystal's structure and ground state.", "r²SCAN+U can choose the wrong magnetic order, or give one to a crystal that really has none."], "caution": "The crystal's structure or ground state is in some doubt; see the notes after the results.", "values": {"is_altermagnet": false, "largest_spin_moment_within_a_sphere_μB": 3.84, "best_other_order_less_best_altermagnet_meV_per_magnetic_atom": -34}, "structure": {"cell": {"a": 4.773, "c": 9.79}, "sites": [["Bi", "2a", 0, 0, 0], ["Mn", "2a", 0, 0, 0.3298], ["Sb", "2a", 0, 0, 0.6659], ["O", "4c", 0.1844, 0.1844, 0.5053], ["O", "4c", 0.197, 0.197, 0.8219], ["O", "4c", 0.2056, 0.2056, 0.1691]], "relaxed_in": "r²SCAN+U (U = 1.7 eV on Mn)", "starting_structure": "a calculated one from the Alexandria database"}, "ground_state": {"method": "r²SCAN+U", "program": "dft", "energy_above_hull_meV_per_atom": 158, "magnetic_order": "antiferromagnetic", "kind_of_order_is_decided_in_this_method": false}, "notes_on_the_results": {"notes": ["In the calculated order, spins are opposed in all of the Mn–Mn pairs at 4.77 Å and in half at 5.95 Å. The real crystal's pattern can be another.", "It isn't an altermagnet, since a translation takes one spin's atoms to the other's, which makes the two spins' bands the same at every k-point. Of the orders that were searched, the best altermagnet lies 34 meV per Mn higher. That compares the best order of each sort on the structure and k-points of the search's rougher runs, and so leaves out what each gains by relaxing.", "The remaining notes are on the crystal's structure and ground state.", "The crystal lies 158 meV per atom above another structure of this formula, one built by analogy with a form of BiMnTeO₆, in space group P-31c.", "The crystal comes out as a metal with its U, which suits insulators: a U favours moments, and an order of charges or orbitals that would open a gap can be missed."]}}